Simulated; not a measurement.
{"formula": "CsLa3CCl6", "space_group": "C2/m", "property": "spin–orbit splittings at the band edges", "method": {"name": "r²SCAN with spin–orbit coupling", "program": "dft", "known_error": "In our tests on 11 semiconductors with no atom heavier than tellurium, r²SCAN's split-off energies were typically 5% under the measured ones (in Carrier and Wei, arXiv:cond-mat/0403409), while its gaps are usually too narrow, and its spin splittings have had only one test against measurement (Sakano et al., arXiv:1205.3005)."}, "notes": ["The bands, and so the gap, were made self-consistent with spin–orbit coupling, with no atom moved.", "The crystal has an inversion, which with time reversal keeps every level twofold, so no band's spins are split.", "Coordinates of k are in the reciprocal axes of the conventional cell."], "caution": "The crystal's structure or ground state is in some doubt; see the notes after the results.", "values": {"r²SCAN_gap_without_the_coupling_eV": 0.35, "r²SCAN_gap_with_the_coupling_eV": 0.35, "valence_top_at": "zone-boundary point k = (0.5, 0.5, −0.5)", "conduction_bottom_at": "zone-boundary point k = (0.5, 0.5, 0)", "valence_spin_splitting_meV": 0, "valence_spin_splitting_coefficient_α_eV_Å": 0, "conduction_spin_splitting_meV": 0, "conduction_spin_splitting_coefficient_α_eV_Å": 0}, "structure": {"cell": {"a": 8.663, "b": 17.023, "c": 8.808, "beta": 91.96}, "sites": [["Cs", "4g", 0, 0.1588, 0], ["La", "4h", 0, 0.3203, 0.5], ["La", "4i", 0.2236, 0, 0.5808], ["La", "4i", 0.4123, 0, 0.2236], ["C", "4h", 0, 0.4581, 0.5], ["Cl", "4i", 0.0888, 0, 0.277], ["Cl", "4i", 0.2837, 0, 0.9028], ["Cl", "8j", 0.1112, 0.3331, 0.8164], ["Cl", "8j", 0.184, 0.1677, 0.6054]], "relaxed_in": "r²SCAN+rVV10", "starting_structure": "a guess, made by putting other elements into another crystal's structure, and relaxing or resizing it with learned potentials"}, "ground_state": {"method": "r²SCAN+rVV10", "program": "dft", "energy_above_hull_meV_per_atom": 0, "magnetic_order": "none"}, "notes_on_the_results": {"notes": ["Without the coupling, neither edge is a threefold level that lies clear of the other bands, so no split-off energy is given.", "The remaining notes are on the crystal's structure and ground state.", "The crystal's relaxation began in space group P-1 with 22 atoms in the primitive cell, and ended within 0.03 Å of the higher symmetry of space group C2/m.", "In r²SCAN+rVV10, a gap as narrow as this crystal's is often half the real one, or less."]}, "run_times": {"this_property": ["r²SCAN single point, 2 runs (22 atoms): 22 s (3×3×3 k-mesh) and 25 s (72 k-points) on 16 vCPUs (Intel Xeon).", "r²SCAN single point with band energies, 5 runs (22 atoms, 36 k-points): from 37 s (bands at 15 k-points) to 52 s (bands at 89 k-points) on 16 vCPUs (Intel Xeon), summing to 3.7 min.", "r²SCAN+SOC single point with band energies (22 atoms, 36 k-points, with a search for the band edges over many further k-points): 1.7 min on 16 vCPUs (Intel Xeon).", "Together these used 99 vCPU-minutes."]}}